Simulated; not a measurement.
{"formula": "Mo2CoNi", "space_group": "Pmm2", "property": "plasma frequency and Fermi velocity", "method": {"name": "r²SCAN", "program": "The DFT code and BoltzTraP2 26.3.1", "known_error": "In our tests on 28 metals, its plasma frequencies missed the measured ones by 13% in the median and were mostly too high, most of all in the magnets Fe and FeSn, at 1.7 and 2.6 times the measured."}, "notes": ["BoltzTraP2 interpolated the bands from 869 irreducible k-points. The sums over the Fermi surface are at 300 K, without spin–orbit coupling. The plasma frequency is Drude's, unscreened. All electrons are taken to have one mean free path λ, which isn't calculated. Correlations that make electrons heavier are left out.", "These are the figures of the magnetic order that is given, and can change much with that order.", "The remaining notes are on the crystal's structure and ground state.", "r²SCAN puts the magnetic metals Cr, Fe and Co too low in energy beside many of their compounds, so one that has been made can seem unstable, most of all where that element is among its competing phases.", "r²SCAN can give a metal moments that are too large, or that the real one lacks, and can choose the wrong order."], "values": {"plasma_frequency_eV": 4.16, "rms_fermi_velocity_1e5_m_per_s": 3.57, "resistivity_times_mean_free_path_1e-16_ohm_m2": 11.2, "lowest_plasma_frequency_eV": 3.59, "highest_plasma_frequency_eV": 4.78, "resistivity_times_mean_free_path_along_best_axis_1e-16_ohm_m2": 9.42, "resistivity_times_mean_free_path_along_worst_axis_1e-16_ohm_m2": 13.2}, "structure": {"cell": {"a": 2.636, "b": 4.266, "c": 4.593}, "sites": [["Mo", "1a", 0, 0, 0], ["Mo", "1b", 0, 0.5, 0.3594], ["Co", "1c", 0.5, 0, 0.5126], ["Ni", "1d", 0.5, 0.5, 0.8438]], "relaxed_in": "r²SCAN", "starting_structure": "a calculated one from the Alexandria database"}, "ground_state": {"method": "r²SCAN", "program": "dft", "energy_above_hull_meV_per_atom": 98, "magnetic_order": "antiferromagnetic"}, "notes_on_the_results": {"notes": ["The plasma frequency is 4.78 eV along a, 4.02 along b and 3.59 along c, with a root mean square of 4.16. On their own k-mesh, these sums have 0.67 states per eV and atom at the Fermi level.", "The resistivity times λ is 9.42 × 10⁻¹⁶ Ω m² along a, 11.5 along b and 13.2 along c, with a harmonic mean of 11.2."]}, "run_times": {"this_property": ["r²SCAN single point with band energies, 6 runs (8 atoms, 2,048 k-points, spin-polarised): from 23 s (bands at 125 k-points) to 2.3 min (bands at 320 k-points) on 16 vCPUs, summing to 6.1 min.", "BoltzTraP2, band interpolation and Boltzmann transport, 3 runs (8 atoms, 18 bands): from 8 s (125 irreducible k-points) to 15 s (869 irreducible k-points) on 4 vCPUs (Intel Xeon), summing to 32 s.", "Together these used 99 vCPU-minutes."]}}